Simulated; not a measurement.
{"material": "amorphous Cu₇₅Zr₂₅", "family": "amorphous metals", "design": {"base": "Cu", "second": "Zr", "second_percent": 25, "third": null, "third_percent": 0, "fourth": null, "fourth_percent": 0}, "nominal_atomic_percent": {"Cu": 75.0, "Zr": 25.0}, "method": "The learned potential PET-MAD-S 1.6 cooled 6 melts of about 100 atoms (starting temperature 1700 to 1800 K) at 13 to 14 K/ps, with its pressure corrected to DFT's, to 45% of their starting temperature, and then to 300 K in a few ps. r²SCAN then relaxed each glass's atoms and volume at 0 K. So fast a quench leaves more disorder than a real glass has, and the composition may really crystallise or unmix. VASP then calculated the cells in r²SCAN at one k-point, without spin. A cell counts as relaxed if no force is over 0.15 eV/Å. A learned potential proposes how the ions follow a strain, and directions in which it slides are pinned. That can leave one cell's modulus a fifth too high. The moduli are Voigt's averages, an upper bound. Neighbours are counted within the mean of their solid-angle shells, and their means are over the atoms. The mean bond length averages each kind of bond's median. In the list of neighbours alone, the pairs of Zr with any metal are instead counted up to the first minimum in each pair's radial distribution function, pooled over our metallic glasses: 3.82 Å for Cu–Zr and 4.18 Å for Zr–Zr. Those minima are broad, and cutoffs that were 0.1 Å shorter would lower the count around Zr by 2%. The longest of those pairs needn't touch. The solid-angle shells leave out a large atom's furthest neighbours, so the mean coordination number is under this list's average of 13.0, and the mean bond length is shorter than it would be over this list's pairs. Counts up to those minima weren't in the check against measurements. The formation energy is from the elements' crystals and molecules, whose runs had their own cutoff and k-meshes, with no correction.", "check_against_measurements": {"summary": "Against measurements on amorphous metals, this method's mean error, and its root-mean-square error in a change, were: density 3% high and 9% (31 cases); Young's modulus 9% low and 17% (58 cases, and 2 with no value). Over amorphous materials of all sorts, they were 1% high and 2% for 50 bond lengths, and 1% high and 13% for 53 coordination numbers. No formation energy or thermal conductivity was compared. Magnetisations were compared almost only for alloys rich in Fe, Co and Ni. The spins start parallel, so a dilute alloy can keep a moment here and really be no ferromagnet, as Co₄₅Y₅₅ did, with 0.12 T.", "properties": {"density": {"bar": "missed, with an error in a change of 9%, against a bar of 5.5% and 80% for predicting no change", "least_change_taken_as_resolved": "10%"}, "Young's modulus": {"bar": "missed, with an error in a change of 17% (20% among films), against a bar of 11% and 81% for predicting no change", "least_change_taken_as_resolved": "22%"}}}, "known_limit": "The mean bond length averages each kind of bond's median length, by their numbers. So it isn't a true mean, and can't show a tail of long bonds.", "density_g_per_cm3": {"mean": 8.113, "standard_error": 0.007, "cells": 6}, "youngs_modulus_gpa": null, "mean_coordination": {"mean": 11.963, "standard_error": 0.065, "cells": 6}, "mean_bond_length_angstrom": {"mean": 2.71, "standard_error": 0.004, "cells": 6}, "formation_energy_ev_per_atom": {"mean": -0.068, "standard_error": 0.002, "cells": 6}, "reuss_lower_bound_on_youngs_modulus_gpa": null, "neighbours": {"Cu": {"Cu": {"number": 7.471, "median_distance_angstrom": 2.565}, "Zr": {"number": 4.273, "median_distance_angstrom": 2.828}}, "Zr": {"Cu": {"number": 12.82, "median_distance_angstrom": 2.828}, "Zr": {"number": 3.8, "median_distance_angstrom": 3.516}}}, "notes_on_the_results": {"why_null": "Values of youngs_modulus_gpa and reuss_lower_bound_on_youngs_modulus_gpa that aren't known to be sound are left out."}, "run_times": ["melt and quench on the learned potential PET-MAD-S 1.6 (with VASP's single points, to correct its pressure), 6 runs (99 to 101 atoms): 4,797 to 5,000 s each on 4 vCPUs (AMD EPYC).", "r²SCAN relaxation in VASP, 6 runs (99 to 101 atoms): 1,233 to 3,102 s each on 16 vCPUs (AMD EPYC, Intel Xeon).", "r²SCAN elastic constants in VASP, 6 runs (99 to 101 atoms): 1,592 to 3,128 s each on 16 vCPUs (AMD EPYC, Intel Xeon)."]}